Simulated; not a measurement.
{"formula": "WO3", "space_group": "P-42_1m", "property": "second-order optical susceptibility", "method": {"name": "r²SCAN perturbation theory to third order, for the electrons at low frequency with the ions held", "program": "The DFT code, with our own scripts for the figures over directions", "known_error": "In our tests on 17 crystals with gaps over 1.5 eV in r²SCAN, a main entry was typically 15% from the one measured with infrared light and at worst 3 times it, in NaNO₂, and small entries were far rougher."}, "notes": ["The response has local fields but no excitons, and keeps r²SCAN's own gap, which is about 1.6 eV on its k-mesh, though a mesh can miss the band edges.", "d is half of χ⁽²⁾, in Voigt's notation with x, y and z along a, b and c. Symmetry, and Kleinman's at low frequency, gives the entries that aren't listed, and all change sign in the inverted crystal.", "A powder's d is Kurtz and Perry's root mean square over orientations, which ignores phase matching. The largest d is a size, without its sign.", "Miller's ratio is the powder's d over the cube of the mean linear susceptibility.", "A direction in square brackets is a lattice vector's.", "The values leave out spin–orbit coupling.", "The remaining notes are on the crystal's structure and ground state.", "The gap in r²SCAN is typically 20 to 30% too narrow, by our tests."], "caution": "Some of these results are doubtful; see the notes after them.", "values": {"powder_d_pm_per_V": 0.37, "largest_d_with_pump_and_harmonic_polarised_alike_pm_per_V": 0.5, "light_polarised_for_that_d": "along [112]", "d_pm_per_V": {"d14": -0.44}, "refractive_indices_for_light_polarised": {"across c": 2.336, "along c": 2.141}, "miller_ratio_pm_per_V": 0.005}, "measured": ["Measured on WO3 (P21/c): refractive index 2.5 (single crystal, 298 K, mean of principal indices, modified Chaulnes method)."], "structure": {"cell": {"a": 7.563, "c": 3.901}, "sites": [["W", "4e", 0.2309, 0.7309, 0.0598], ["O", "4e", 0.2438, 0.7438, 0.5093], ["O", "8f", 0.0057, 0.2509, 0.005]], "relaxed_in": "r²SCAN", "starting_structure": "a calculated one from the Materials Project"}, "ground_state": {"method": "r²SCAN", "program": "dft", "energy_above_hull_meV_per_atom": 0, "magnetic_order": "none"}, "notes_on_the_results": {"notes": ["A vibration at Γ is imaginary, at 55i cm⁻¹, so in r²SCAN the crystal would distort, unless zero-point motion or heat holds it. The values are for the structure as it stands."]}, "run_times": {"this_property": ["r²SCAN DFPT Raman tensors and χ⁽²⁾ with their ground state (16 atoms, 54 k-points, 360-point k-mesh for the field's response in a reduced basis): 11 min on 16 vCPUs (Intel Xeon)."]}}